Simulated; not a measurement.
{"formula": "Li2Ca4Si4O13", "space_group": "P-1", "property": "Bader charges", "method": {"name": "r²SCAN, with Bader's analysis of the density", "program": "our DFT code", "known_error": "In our tests on over 100 crystals, our DFT code's and VASP's mean charges of an element differed by 0.01 e in the median, and by about 0.3 e at most, in perchlorates, where our DFT code's match a calculation with all the electrons."}, "notes": ["Sites are numbered by element in the order of the structure's list, and are given only where an element's atoms differ by 0.05 e or more.", "A Bader charge is not an oxidation state: in a salt it's usually smaller, and in an alloy it also counts how the atoms share the space.", "Our own script averages the atoms' charges, and gives any maximum of the density on a bond between two like atoms of a non-metal or metalloid to those atoms.", "The remaining notes are on the crystal's structure and ground state.", "The gap in r²SCAN is typically 20 to 30% too narrow, by our tests."], "values": {"mean_charges_e": {"Li": 0.9, "Ca": 1.62, "Si": 3.31, "O": -1.66}, "charges_of_unlike_sites_e": {"O1": -1.65, "O2": -1.63, "O3": -1.63, "O4": -1.71, "O5": -1.72, "O6": -1.65, "O7": -1.65, "O8": -1.65, "O9": -1.65, "O10": -1.63, "O11": -1.63, "O12": -1.63, "O13": -1.71}, "mean_basin_volumes_Å3": {"Li": 3.3, "Ca": 11.9, "Si": 2.8, "O": 16.7}}, "structure": {"cell": {"a": 7.168, "b": 8.214, "c": 10.451, "alpha": 70.82, "beta": 90.08, "gamma": 77.8}, "sites": [["Li", "2i", 0.1907, 0.076, 0.3886], ["Li", "2i", 0.2556, 0.0927, 0.9079], ["Ca", "2i", 0.0756, 0.7103, 0.9064], ["Ca", "2i", 0.0869, 0.6892, 0.5036], ["Ca", "2i", 0.43, 0.2918, 0.1083], ["Ca", "2i", 0.4313, 0.2964, 0.4962], ["Si", "2i", 0.0764, 0.5822, 0.2223], ["Si", "2i", 0.2613, 0.9259, 0.679], ["Si", "2i", 0.2833, 0.8839, 0.1953], ["Si", "2i", 0.3615, 0.4061, 0.7802], ["O", "2i", 0.0912, 0.8224, 0.6653], ["O", "2i", 0.1365, 0.4892, 0.3813], ["O", "2i", 0.1346, 0.4644, 0.1264], ["O", "2i", 0.1454, 0.7691, 0.1519], ["O", "2i", 0.1565, 0.3431, 0.7995], ["O", "2i", 0.2069, 0.1232, 0.5657], ["O", "2i", 0.227, 0.0884, 0.0989], ["O", "2i", 0.2674, 0.912, 0.8399], ["O", "2i", 0.2797, 0.8539, 0.3558], ["O", "2i", 0.3787, 0.5085, 0.8848], ["O", "2i", 0.3832, 0.4969, 0.622], ["O", "2i", 0.4793, 0.8306, 0.6603], ["O", "2i", 0.4984, 0.7964, 0.1583]], "relaxed_in": "r²SCAN", "starting_structure": "a calculated one from the Materials Project"}, "ground_state": {"method": "r²SCAN", "program": "our DFT code", "energy_above_hull_meV_per_atom": 4, "magnetic_order": "none"}, "run_times": {"this_property": ["Our DFT code, r²SCAN single point with Bader charges (46 atoms, 72 k-points): 35 s on 16 vCPUs (AMD EPYC)."]}}